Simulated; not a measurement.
{"formula": "Zn3InGaO6", "space_group": "R3m", "property": "self-trapping of a carrier as a small polaron", "of": {"carrier": "electron"}, "method": {"name": "r²SCAN supercell at one k-point, searched from several distortions in PBEsol, with the carrier's self-interaction avoided by taking its energy from an orbital of the distorted, neutral cell and its forces from a run with a twentieth of it", "program": "VASP 6.6.1, with our DFT code for the permittivities", "known_error": "In 34 cases in oxides and halides, of which only three were free holes, it agreed with measurement on whether a carrier traps itself."}, "notes": ["A starting distortion around a single atom was calculated for Zn and In, and for no other element.", "Only a few of the crystal's bonds and sites were distorted, so a trap elsewhere isn't ruled out.", "The remaining notes are on the crystal's structure and ground state.", "The gap of an oxide of Zn, Cd, In or tetravalent Sn in r²SCAN is often half the real one."], "values": {"trapping_energy_eV": 0.0}, "structure": {"cell": {"a": 3.288, "c": 41.393}, "sites": [["Zn", "3a", 0, 0, 0], ["Zn", "3a", 0, 0, 0.1243], ["Zn", "3a", 0, 0, 0.5197], ["In", "3a", 0, 0, 0.2599], ["Ga", "3a", 0, 0, 0.3955], ["O", "3a", 0, 0, 0.0624], ["O", "3a", 0, 0, 0.1719], ["O", "3a", 0, 0, 0.3481], ["O", "3a", 0, 0, 0.4431], ["O", "3a", 0, 0, 0.5671], ["O", "3a", 0, 0, 0.9528]], "relaxed_in": "r²SCAN", "starting_structure": "a calculated one from the Materials Project"}, "ground_state": {"method": "r²SCAN", "program": "our DFT code", "energy_above_hull_meV_per_atom": 14, "magnetic_order": "none"}, "notes_on_the_results": {"notes": ["The supercell has 99 atoms, and its images lie 9.9 Å apart. In that cell, at one mean-value k-point, away from Γ, VASP relaxed five starting distortions with PBEsol, in which none bound the electron, and then the likeliest of them with r²SCAN. In r²SCAN, at that k-point, the undistorted cell's lowest empty orbital is 53% on O, 23% on In and 22% on Zn, counting only what lies within spheres about the atoms, which would miss much of it if it is s-like.", "No self-trapped electron was found. From the likeliest starting structure it spread too far to count as localised in both functionals, even when the forces that it exerts on the atoms were artificially increased. So the trapping energy is given as 0. A large polaron, wider than the cell, isn't ruled out."]}, "run_times": {"this_property": ["Our DFT code, r²SCAN single point (11 atoms, 100 k-points): 7 s on 4 vCPUs (Intel Xeon Platinum 8488C).", "Our DFT code, r²SCAN DFPT Γ-point phonons, permittivity and Born charges with their ground state (11 atoms, 128 k-points, further k-points of its own for the field's response): 62 s on 16 vCPUs (AMD EPYC).", "pydefect, finite-size charge corrections: 2 s on 4 vCPUs (Intel Xeon)."]}}